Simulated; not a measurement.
{"formula": "La2PdGa3Al4", "space_group": "P-4m2", "property": "orbital make-up of the electronic states", "method": {"name": "r²SCAN, with Löwdin's projections of the states", "program": "our DFT code", "known_error": "In our tests on 61 crystals, our DFT code and VASP agreed within 0.05 eV on a centre and 1 point on a share nine times in ten, but another choice of orbitals often changes a share by 10 to 60% of itself, and typically moves a centre by 0.1 eV, or by 0.3 for an early metal's d and 0.7 for a metal's p."}, "notes": ["Our DFT code projects the states on free atoms' orbitals, made orthogonal by Löwdin's method, and our own script averages over energy, so counts and shares are approximate.", "A shell's centre is the mean energy of the middle 80% of its filled states, over all its element's atoms, and its marks are the means around their 10% and 90% points. Its count includes its share of the bonds, so a formally empty shell has one too.", "Energies are from the Fermi level, and states are counted down to −12 eV, or −17 for La 5d, Ga 4s, Ga 4p and Al 3p. A shell may have gaps between its marks, so its centre is a mean and needn't be a level. Weight in a distant band can pull a mark far out, and the centre too.", "Densities of states are of both spins, and are converged to about 5%, except beside narrow peaks and in dips. Those at the Fermi level are averaged over about 0.1 eV, so beside a steep edge they take in its tail.", "The rest of the states lies in shells that aren't named, such as most elements' outer s, or in no orbital, as between the atoms. Most metals' empty p shells aren't projected on, so their neighbours' counts and shares take in part of that weight.", "The d shell of La is wide enough to take in part of the neighbours' states, so its weight in the filled states and at the Fermi level can be too high.", "The f shell of La is empty in the free atom, so its count is mixed in from other states, and its weight in the filled states and at the Fermi level depends much on the projection."], "structure": {"cell": {"a": 4.335, "c": 10.704}, "sites": [["La", "2g", 0, 0.5, 0.2475], ["Pd", "1a", 0, 0, 0], ["Ga", "1b", 0.5, 0.5, 0], ["Ga", "2g", 0, 0.5, 0.6398], ["Al", "1c", 0.5, 0.5, 0.5], ["Al", "1d", 0, 0, 0.5], ["Al", "2g", 0, 0.5, 0.878]], "relaxed_in": "r²SCAN", "starting_structure": "a calculated one from the Alexandria database"}, "values": {"filled_shells": {"La 5d": {"electrons_per_atom": 2.2, "centre_eV": -2.36, "lower_mark_eV": -6.7, "upper_mark_eV": -0.4}, "La 4f": {"electrons_per_atom": 0.2, "centre_eV": -1.75, "lower_mark_eV": -4.8, "upper_mark_eV": -0.2}, "Pd 4d": {"electrons_per_atom": 9.3, "centre_eV": -3.53, "lower_mark_eV": -4.7, "upper_mark_eV": -2.0}, "Ga 4s": {"electrons_per_atom": 1.0, "centre_eV": -7.2, "lower_mark_eV": -9.3, "upper_mark_eV": -3.0}, "Ga 4p": {"electrons_per_atom": 2.3, "centre_eV": -3.23, "lower_mark_eV": -6.6, "upper_mark_eV": -0.9}, "Al 3p": {"electrons_per_atom": 2.0, "centre_eV": -3.5, "lower_mark_eV": -8.2, "upper_mark_eV": -0.8}}, "states_at_the_fermi_level_per_eV_per_atom": 0.34, "mean_states_per_eV_per_atom_in_ranges_from_the_fermi_level": {"−1.5 to 0 eV": 0.39, "−0.3 to 0 eV": 0.3, "0 to 0.3 eV": 0.34, "0 to 1.5 eV": 0.48}, "shares_at_the_fermi_level_percent": {"La 5d": 34, "Al 3p": 25, "Ga 4p": 16, "Pd 4d": 6, "La 4f": 5, "Ga 4s": 2, "the rest": 11}, "states_at_the_fermi_level_per_eV_per_atom_of_its_element": {"La 5d": 0.59, "La 4f": 0.094, "Pd 4d": 0.19, "Ga 4s": 0.029, "Ga 4p": 0.19, "Al 3p": 0.22}}, "ground_state": {"method": "r²SCAN", "program": "our DFT code", "energy_above_hull_meV_per_atom": 58, "magnetic_order": "none"}, "notes_on_the_results": {"notes": ["Within 1.5 eV of the Fermi level the density of states, per eV and atom and averaged over about 0.1 eV, is highest (0.83) at the upper end of that range. Within 1.5 eV of the Fermi level it is lowest (0.13) at +0.40 eV."]}, "run_times": {"this_property": ["Our DFT code, r²SCAN single point with density of states (10 atoms, 256 k-points, 1,350-point k-mesh for the density of states): 23 s on 16 vCPUs (AMD EPYC)."]}}